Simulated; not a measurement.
{"formula": "Ca4Bi6O13", "space_group": "Amm2", "property": "spontaneous polarisation and its reversal", "method": {"name": "r²SCAN, by the Berry phase along a path from a relaxed non-polar structure, at 0 K", "program": "The DFT code, with our own scripts for that structure, the path, the branch and the barrier", "known_error": "In our tests on 22 ferroelectric phases, the polarisation at 0 K was typically 28% from the one measured at finite temperature and usually too high, by half or more in all five with barriers under 5 meV per atom. At worst it was 6.6 times the measured one in SrBi₂Ta₂O₉ and 3.5 times in Sn₂P₂S₆, or 1.9 and 2.3 times other published values, which we took up only after seeing those misses. No measurement tests the barrier or the field."}, "notes": ["The polarisation is the change from the reference, a non-polar structure halfway to the reversed crystal, on the one branch that the Berry phase follows over 7 points of a path from there to the crystal, which are interpolated and not relaxed. It is the charge that this route carries, and one that moves other atoms, or turns whole molecules, can give another size or the opposite sign.", "The reference was relaxed with its symmetry held, and is given with its own axes, origin and order of sites.", "The shifts of the crystal's sites run from the reference to the crystal, and are measured from the mean of the O atoms.", "The reference is the top of the path. Another route could be easier.", "The ideal field comes from the path's steepest slope of the energy against the polarisation, with the whole crystal turning over at once. Real crystals switch at far lower fields, by moving the walls between domains, if they don't break down first.", "The search went on to far references, which take a large shear, or a shift of over 1.2 Å for some atom or 0.56 Å as a root mean square.", "References were sought only in the crystal's primitive cell. An antipolar order that needs a larger cell wasn't tried, and could lie far lower, even below the crystal.", "Where a cation has a lone pair, as Pb, Bi and Sn can, r²SCAN can greatly overstate the polar distortion, as it did in PbTiO₃ and Sn₂P₂S₆.", "The values leave out spin–orbit coupling.", "The remaining notes are on the crystal's structure and ground state.", "With spin–orbit coupling a gap in r²SCAN is usually too narrow, so it needn't be nearer the real one than the gap without."], "structure": {"cell": {"a": 7.229, "b": 17.473, "c": 5.935}, "sites": [["Ca", "8f", 0.2469, 0.2147, 0], ["Bi", "4c", 0.2723, 0, 0.0707], ["Bi", "4d", 0, 0.1118, 0.5495], ["Bi", "4e", 0.5, 0.1136, 0.558], ["O", "2a", 0, 0, 0.168], ["O", "4d", 0, 0.217, 0.7156], ["O", "4e", 0.5, 0.2203, 0.706], ["O", "8f", 0.2432, 0.1536, 0.3559], ["O", "8f", 0.267, 0.0895, 0.8401]], "relaxed_in": "r²SCAN", "starting_structure": "a calculated one from the Materials Project"}, "values": {"spontaneous_polarisation_μC_per_cm2": 71.6, "switching_barrier_upper_bound_meV_per_atom": 138, "polar_well_depth_upper_bound_meV_per_atom": 138, "ideal_switching_field_upper_bound_MV_per_cm": 30.1, "its_components_along_the_axes_μC_per_cm2": {"c": -71.7}, "quanta_between_branches_μC_per_cm2": {"c": 25.4}, "shifts_along_the_polarisation_Å": {"Ca": 0.82, "Bi1": 0.4, "Bi2": 0.53, "Bi3": 0.48, "O1": -0.18, "O2": -0.46, "O3": -0.4, "O4": 0.2, "O5": 0.28}, "reference_band_gap_eV": 2.17, "reference_energy_above_the_crystal_meV_per_atom": 138, "reference_structure": {"space_group": "Cmmm", "cell": {"a": 6.216, "b": 17.02, "c": 7.398}, "sites": [["Ca", "8n", 0, 0.2012, 0.2477], ["Bi", "4i", 0, 0.3966, 0], ["Bi", "4j", 0, 0.3936, 0.5], ["Bi", "4k", 0, 0, 0.2706], ["O", "2a", 0, 0, 0], ["O", "4i", 0, 0.2762, 0], ["O", "4j", 0, 0.2734, 0.5], ["O", "16r", 0.2491, 0.3943, 0.2528]]}}, "ground_state": {"method": "r²SCAN", "program": "dft", "energy_above_hull_meV_per_atom": 4, "magnetic_order": "none"}, "notes_on_the_results": {"notes": ["The path has a gap at every point that was calculated.", "Another reference, in space group Cmmm, lies 188 meV per atom above the crystal. Its unrelaxed path's barrier is 188 meV per atom. By that route the polarisation would be 20.9 μC/cm² along −c, since other atoms end in other places, and so more or less charge is carried across the crystal.", "A far one, in space group Cmmm, lies 560 meV per atom above the crystal. It gives no polarisation, since it has no gap, or one under 0.15 eV, in r²SCAN (whose gaps are usually too narrow).", "The remaining notes are on the crystal's structure and ground state.", "The crystal's relaxation began in space group Cm with 46 atoms in the primitive cell, and ended within 0.03 Å of the higher symmetry of space group Amm2.", "Without spin–orbit coupling, a wide gap in r²SCAN of an oxide of Bi is typically within about 10% of the measured edge of absorption."]}, "run_times": {"this_property": ["r²SCAN relaxation, 4 runs (23 atoms): from 28 s (24 k-points, 8 steps) to 35 s (96 k-points, 6 steps) on 16 vCPUs (Intel Xeon), summing to 2.1 min.", "r²SCAN single point, 3 runs (23 atoms): from 13 s to 31 s (both of those: 120 k-points) on 16 vCPUs (Intel Xeon), summing to 60 s.", "r²SCAN single point with band energies, 4 runs (23 atoms, 24 k-points): from 14 s (bands at 25 k-points) to 20 s (bands at 22 k-points) on 16 vCPUs (Intel Xeon), summing to 68 s.", "r²SCAN single point with Berry-phase polarisation, 13 runs (23 atoms, 100 k-points): 58 s to 2.3 min each on 4 vCPUs (Intel Xeon), summing to 22 min.", "Together these used 2.6 vCPU-hours."]}}